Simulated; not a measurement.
{"formula": "Ti4NbAu3", "space_group": "P4/mmm", "property": "Bader charges", "method": {"name": "r²SCAN, with Bader's analysis of the density", "program": "our DFT code", "known_error": "In our tests on over 100 crystals, our DFT code's and VASP's mean charges of an element differed by 0.01 e in the median, and by about 0.3 e at most, in perchlorates, where our DFT code's match a calculation with all the electrons."}, "notes": ["Sites are numbered by element in the order of the structure's list, and are given only where an element's atoms differ by 0.05 e or more.", "A Bader charge is not an oxidation state: in a salt it's usually smaller, and in an alloy it also counts how the atoms share the space.", "Our own script averages the atoms' charges, and gives any maximum of the density on a bond between two like atoms of a non-metal or metalloid to those atoms.", "Electrons between the atoms, as in an electride, count as an atom's unless the density has a maximum there.", "The values leave out spin–orbit coupling.", "The remaining notes are on the crystal's structure and ground state.", "r²SCAN can give a metal moments that are too large, or that the real one lacks, and can choose the wrong order."], "caution": "The crystal's structure or ground state is in some doubt; see the notes after the results.", "structure": {"cell": {"a": 3.232, "c": 13.166}, "sites": [["Ti", "2g", 0, 0, 0.1197], ["Ti", "2g", 0, 0, 0.3752], ["Nb", "1c", 0.5, 0.5, 0], ["Au", "1d", 0.5, 0.5, 0.5], ["Au", "2h", 0.5, 0.5, 0.2427]], "relaxed_in": "r²SCAN", "starting_structure": "a calculated one from the Alexandria database"}, "values": {"mean_charges_e": {"Ti": 1.24, "Nb": -0.61, "Au": -1.45}, "charges_of_unlike_sites_e": {"Ti1": 1.07, "Ti2": 1.41}, "mean_basin_volumes_Å3": {"Ti": 11.2, "Nb": 20.6, "Au": 24.0}}, "ground_state": {"method": "r²SCAN", "program": "our DFT code", "energy_above_hull_meV_per_atom": 85, "magnetic_order": "antiferromagnetic", "kind_of_order_is_decided_in_this_method": false}, "notes_on_the_results": {"notes": ["The remaining notes are on the crystal's structure and ground state.", "The magnetic order is undecided, since the lowest states are too close to rank with confidence."]}, "run_times": {"this_property": ["Our DFT code, r²SCAN single point with Bader charges (16 atoms, 338 k-points, spin-polarised): 56 s on 16 vCPUs (Intel Xeon)."]}}